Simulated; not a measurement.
{"material": "amorphous As₂₆Ge₈Se₆₆", "family": "selector and phase-change alloys", "design": {"base": "Se", "second": "As", "second_percent": 26, "third": "Ge", "third_percent": 8, "fourth": null, "fourth_percent": 0}, "nominal_atomic_percent": {"As": 26.0, "Ge": 8.0, "Se": 66.0}, "method": "One cell of this glass, which learned potentials quenched from the melt and DFT then relaxed. One cell's values scatter about the glass's. The melts were cooled under a load, which was chosen to bring six trial glasses near their measured densities. So fast a quench leaves more disorder than a real glass has, and the composition may really crystallise or unmix. VASP then calculated the cells in r²SCAN+rVV10 at one k-point, without spin. A cell counts as relaxed if no force is over 0.15 eV/Å. A learned potential proposes how the ions follow a strain or a field, and directions in which it slides are pinned. That can leave one cell's modulus a fifth too high. The moduli are Voigt's averages, an upper bound. Neighbours are counted within 0.4 Å of the sum of their covalent radii but not across four-membered rings, and their means are over the atoms. The mean bond length averages each kind of bond's median. The formation energy is from the elements' crystals and molecules, whose runs had their own cutoff and k-meshes, with no correction. The electrons' responses are plain r²SCAN's. The spectrum is of independent electrons on a finer mesh, with the empty bands raised by HSE06's shift. Tauc's line is fitted where α is 100,000 to 400,000 per cm. The index is at 1550 nm, from that spectrum alone. The index leaves out the defects' absorption, below the Tauc gap or under 0.25 eV in r²SCAN. A nearly gapless cell's index can be a fifth from the others'.", "check_against_measurements": {"summary": "Against measurements on chalcogenide films and glasses, this method's mean error, and its root-mean-square error in a change, were: density 3% low and 4% (32 cases, and 1 with no value); Young's modulus 14% low and 20% (32 cases); index 7% high and 11% (18 cases); dielectric constant κ 4% high and 24% (8 cases, and 2 with no value); Tauc gap 22% low and 29% (27 cases). Over amorphous materials of all sorts, they were 1% high and 2% for 50 bond lengths, and 1% high and 13% for 53 coordination numbers. Between like materials the Tauc gap did no better than predicting no change. There were too few cases to judge dielectric constant κ. No formation energy or thermal conductivity was compared.", "properties": {"density": {"bar": "met", "least_change_taken_as_resolved": "10%"}, "Young's modulus": {"bar": "missed, with an error in a change of 20%, against a bar of 13% and 44% for predicting no change", "least_change_taken_as_resolved": "22%"}, "refractive index": {"bar": "missed, with an error in a change of 11%, against a bar of 3.5% and 22% for predicting no change", "least_change_taken_as_resolved": "13%"}, "mean bond length": {"bar": "missed, with an error in a change of 2.7% among films, against a bar of 2% and 22% for predicting no change", "least_change_taken_as_resolved": "4%"}, "mean coordination number": {"bar": "missed, with an error in a change of 13% (15% among films), against a bar of 10% and 69% for predicting no change", "least_change_taken_as_resolved": "17%"}}, "failed": {"Tauc gap, between like materials": "an error in a change of 29%, against a bar of 9% and 24% for predicting no change"}}, "atoms_in_the_cell": {"As": 26, "Ge": 8, "Se": 66}, "density_g_per_cm3": 4.283, "youngs_modulus_gpa": 13.128, "mean_coordination": 2.42, "mean_bond_length_angstrom": 2.406, "formation_energy_ev_per_atom": -0.077, "static_dielectric_constant": 9.103, "refractive_index": 2.64, "tauc_gap_ev": 1.786, "bulk_modulus_gpa": 12.708, "shear_modulus_gpa": 4.943, "electronic_dielectric_constant": 6.81, "hse06_gap_between_levels_at_gamma_ev": 1.97, "failures": [], "structure_from_the_learned_potential": {"cubic_cell_side_angstrom": 14.316, "positions_angstrom": {"As": [[9.532, 7.558, 6.182], [5.879, 1.371, 10.9], [12.268, 9.783, 7.212], [6.031, 10.361, 1.062], [12.484, 1.569, 7.046], [13.997, 7.549, 0.881], [13.849, 11.471, 4.782], [8.044, 0.645, 8.391], [0.819, 4.166, 7.416], [0.903, 14.297, 9.031], [9.908, 9.735, 13.257], [3.107, 8.431, 0.238], [10.703, 0.139, 2.342], [1.801, 13.286, 12.067], [11.562, 5.5, 4.722], [10.009, 4.683, 13.987], [3.147, 10.033, 11.144], [5.025, 1.3, 3.51], [0.589, 7.226, 10.645], [8.977, 2.718, 11.232], [6.492, 3.677, 6.241], [2.465, 13.424, 3.318], [12.037, 9.248, 10.816], [4.238, 8.186, 3.6], [12.878, 4.718, 8.304], [9.091, 0.515, 5.234]], "Ge": [[2.07, 7.263, 7.851], [4.254, 12.717, 9.227], [5.423, 6.897, 6.57], [3.903, 2.74, 13.044], [8.496, 12.743, 0.287], [8.893, 11.916, 7.048], [12.839, 4.238, 1.789], [0.91, 1.914, 0.131]], "Se": [[14.181, 5.942, 2.731], [2.899, 3.053, 0.808], [2.659, 12.77, 5.626], [13.994, 13.748, 11.038], [3.93, 8.583, 7.327], [9.063, 2.81, 8.841], [5.048, 0.64, 13.012], [5.934, 6.842, 10.159], [0.806, 9.343, 2.036], [4.487, 10.472, 2.931], [0.505, 8.774, 8.764], [4.27, 0.792, 9.208], [1.164, 6.114, 6.001], [7.185, 6.704, 8.207], [2.643, 1.427, 3.977], [10.032, 13.622, 8.279], [1.529, 6.75, 13.87], [4.353, 4.793, 6.237], [8.298, 11.446, 12.651], [2.355, 5.841, 9.726], [10.84, 3.95, 3.015], [2.208, 2.427, 11.349], [13.023, 5.728, 10.477], [1.163, 13.869, 0.017], [11.011, 1.443, 11.426], [1.527, 10.925, 12.699], [0.272, 3.146, 12.511], [9.706, 8.68, 11.099], [10.39, 10.529, 5.846], [6.47, 12.672, 1.529], [7.258, 10.733, 8.333], [8.558, 1.063, 2.957], [10.307, 12.138, 1.668], [7.831, 7.34, 0.79], [11.349, 14.102, 4.618], [7.551, 14.043, 10.573], [13.736, 2.056, 1.951], [0.057, 13.181, 3.153], [10.568, 7.591, 4.011], [5.88, 4.441, 10.53], [13.945, 2.959, 5.664], [10.177, 6.981, 0.379], [13.109, 2.457, 9.192], [7.841, 12.8, 5.125], [11.356, 7.627, 7.806], [8.495, 0.769, 14.065], [9.654, 5.085, 6.18], [13.203, 9.578, 3.455], [7.297, 4.157, 4.03], [4.454, 8.524, 12.581], [12.422, 4.787, 13.82], [5.394, 3.577, 2.78], [10.766, 1.28, 13.76], [5.535, 4.486, 12.846], [7.994, 9.313, 2.078], [5.791, 1.445, 5.796], [1.982, 12.1, 8.857], [11.988, 11.065, 9.226], [4.672, 7.051, 1.485], [1.746, 10.643, 5.268], [13.607, 13.754, 7.327], [9.609, 5.026, 11.629], [5.391, 11.758, 7.341], [6.412, 7.831, 4.632], [4.957, 11.64, 11.218], [12.088, 10.682, 12.747]]}}, "structure_relaxed_by_dft": {"cubic_cell_side_angstrom": 14.425, "positions_angstrom": {"As": [[9.63, 7.553, 6.224], [5.888, 1.273, 10.932], [12.355, 9.807, 7.217], [6.163, 10.482, 1.103], [12.615, 1.434, 7.062], [14.135, 7.704, 0.923], [14.021, 11.709, 4.765], [8.106, 0.622, 8.445], [0.807, 4.026, 7.506], [0.959, 14.251, 9.026], [9.932, 9.85, 13.33], [3.163, 8.568, 0.292], [10.755, 0.213, 2.326], [1.84, 13.428, 12.187], [11.714, 5.541, 4.704], [10.041, 4.733, 14.097], [3.176, 10.112, 11.31], [5.116, 1.512, 3.534], [0.315, 7.117, 10.766], [9.044, 2.653, 11.337], [6.711, 3.837, 6.263], [2.598, 13.717, 3.417], [12.011, 9.274, 10.82], [4.233, 8.377, 3.674], [12.933, 4.56, 8.297], [9.237, 0.529, 5.316]], "Ge": [[1.991, 7.189, 7.996], [4.303, 12.693, 9.226], [5.422, 6.987, 6.686], [3.961, 2.702, 13.148], [8.565, 12.902, 0.292], [8.975, 11.984, 7.109], [12.941, 4.349, 1.727], [0.889, 1.972, 0.078]], "Se": [[14.292, 6.024, 2.723], [2.959, 2.931, 0.821], [2.735, 12.971, 5.708], [14.163, 13.81, 11.055], [3.815, 8.565, 7.464], [9.099, 2.795, 8.941], [5.085, 0.575, 13.074], [5.671, 6.734, 10.11], [0.922, 9.435, 2.109], [4.55, 10.637, 2.946], [0.396, 8.697, 8.898], [4.293, 0.662, 9.236], [1.219, 5.989, 6.112], [7.175, 6.92, 8.355], [2.781, 1.586, 4.18], [10.108, 13.684, 8.365], [1.539, 6.962, 13.965], [4.497, 4.797, 6.425], [8.353, 11.609, 12.768], [2.177, 5.802, 9.923], [10.938, 4.054, 2.973], [2.274, 2.374, 11.458], [12.915, 5.602, 10.48], [1.002, 14.021, 14.38], [11.133, 1.482, 11.539], [1.649, 11.084, 12.916], [0.344, 3.226, 12.553], [9.657, 8.835, 11.154], [10.492, 10.646, 5.869], [6.578, 12.799, 1.601], [7.345, 10.761, 8.364], [8.627, 1.079, 3.055], [10.395, 12.294, 1.648], [7.849, 7.423, 0.802], [11.463, 14.242, 4.586], [7.605, 14.082, 10.594], [13.848, 2.171, 1.923], [0.186, 13.427, 3.174], [10.724, 7.681, 4.091], [5.734, 4.359, 10.507], [14.054, 2.883, 5.693], [10.184, 7.068, 0.249], [13.192, 2.319, 9.22], [7.94, 12.925, 5.207], [11.444, 7.66, 7.876], [8.592, 0.833, 14.224], [9.813, 5.092, 6.174], [13.404, 9.777, 3.478], [7.362, 4.407, 4.002], [4.503, 8.596, 12.735], [12.488, 4.891, 13.878], [5.377, 3.852, 2.907], [10.874, 1.316, 13.887], [5.64, 4.395, 12.868], [8.07, 9.351, 2.149], [6.102, 1.57, 5.746], [2.021, 12.037, 8.92], [12.093, 11.095, 9.244], [4.692, 7.192, 1.591], [1.797, 10.87, 5.329], [13.686, 13.7, 7.404], [9.539, 5.002, 11.75], [5.458, 11.733, 7.344], [6.379, 8.011, 4.766], [5.052, 11.653, 11.222], [12.141, 10.696, 12.764]]}}, "run_times": ["melt and quench on a learned NEP in LAMMPS, and an anneal on PET-MAD-S 1.6, 6 runs (100 atoms): 990 to 1,140 s each on 4 vCPUs (AMD EPYC).", "r²SCAN+rVV10 relaxation in VASP, 6 runs (100 atoms): 394 to 1,514 s each on 16 vCPUs (AMD EPYC, Intel Xeon).", "r²SCAN response to a field in VASP, 4 runs (100 atoms): 1,797 to 3,168 s each on 16 vCPUs (AMD EPYC).", "r²SCAN+rVV10 force constants in VASP, 4 runs (100 atoms): 465 to 967 s each on 16 vCPUs (AMD EPYC, Intel Xeon).", "r²SCAN+rVV10 elastic constants in VASP, 6 runs (100 atoms): 748 to 1,531 s each on 16 vCPUs (AMD EPYC, Intel Xeon).", "HSE06 levels in VASP, 4 runs (100 atoms): 149 to 504 s each on 16 vCPUs (AMD EPYC, Intel Xeon).", "r²SCAN optical spectrum in VASP, 4 runs (100 atoms): 494 to 640 s each on 16 vCPUs (AMD EPYC)."]}